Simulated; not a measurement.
{"material": "amorphous Si₆₁Ti₂₅Al₈Zr₆ oxide", "nominal_atomic_percent": {"Al": 2.7, "O": 66.22, "Si": 20.61, "Ti": 8.45, "Zr": 2.03}, "how_its_cells_were_made": "The learned potential PET-MAD-S 1.6 cooled 6 melts of about 100 atoms (starting temperature 4000 to 4400 K) at 89 to 98 K/ps, with its pressure corrected to DFT's, to 45% of their starting temperature, and then to 300 K in a few ps. VASP, in r²SCAN+rVV10 without spin, then relaxed each glass's atoms and volume at 0 K. Springs kept the hot anions from pairing. So fast a quench leaves more disorder than a real glass has, and the composition may really crystallise or unmix.", "cell": "Number 6 of 6. One cell's values scatter about the glass's.", "atoms_in_the_cell": {"Al": 2, "O": 67, "Si": 21, "Ti": 9, "Zr": 2}, "structure": {"method": "A learned potential's quench, last relaxed in r²SCAN+rVV10 by our DFT code.", "cubic_cell_side_angstrom": 11.389, "positions_angstrom": {"Al": [[1.13, 5.62, 6.18], [1.81, 10.14, 4.43]], "O": [[5.51, 1.99, 0.18], [4.93, 9.79, 6.43], [10.11, 6.77, 3.32], [7.46, 9.84, 2.16], [8.75, 2.38, 7.44], [8.09, 6.68, 5.49], [4.9, 5.07, 4.23], [7.48, 3.95, 9.18], [0.14, 9.26, 7.72], [4.44, 0.16, 8.32], [7.44, 5.96, 2.74], [8.65, 0.8, 4.95], [4.75, 7.41, 5.34], [1.57, 4.28, 7.31], [11.19, 2.83, 3.31], [2.77, 11.37, 3.64], [6.0, 4.28, 1.42], [6.39, 10.83, 11.31], [8.5, 0.91, 1.95], [6.26, 1.97, 4.41], [5.49, 0.26, 2.26], [2.35, 0.09, 9.93], [10.8, 2.46, 5.84], [6.67, 3.88, 6.65], [3.72, 3.07, 6.2], [6.72, 10.06, 8.32], [8.88, 5.09, 7.36], [0.43, 6.38, 7.82], [2.64, 5.92, 5.45], [6.8, 10.76, 4.32], [2.48, 8.82, 9.8], [6.4, 0.61, 6.63], [5.58, 6.91, 1.11], [8.49, 2.91, 0.11], [8.04, 8.84, 10.58], [0.92, 10.34, 0.63], [9.11, 4.08, 4.33], [9.54, 7.66, 7.48], [3.86, 4.09, 11.33], [5.11, 8.33, 9.72], [3.83, 4.16, 8.65], [0.42, 10.55, 5.4], [2.0, 11.03, 7.36], [2.69, 8.99, 5.32], [4.1, 2.65, 2.26], [5.04, 9.12, 3.07], [2.47, 2.01, 8.24], [1.59, 4.52, 10.05], [11.02, 2.94, 8.47], [7.73, 5.76, 0.11], [0.73, 9.26, 3.08], [10.16, 5.03, 9.98], [3.54, 7.86, 7.63], [7.15, 7.11, 8.06], [10.79, 0.46, 7.52], [3.74, 0.09, 0.62], [11.11, 0.21, 2.78], [1.66, 1.69, 1.79], [9.0, 0.26, 10.94], [3.31, 8.87, 0.87], [0.04, 4.88, 5.07], [9.86, 9.77, 1.6], [3.44, 6.38, 9.95], [10.7, 1.9, 0.84], [9.52, 9.26, 4.4], [3.35, 6.86, 3.08], [0.16, 7.5, 5.7]], "Si": [[11.12, 7.77, 7.27], [11.38, 10.18, 1.9], [9.14, 1.52, 0.58], [5.6, 10.84, 7.44], [2.91, 3.39, 7.55], [3.95, 8.53, 6.19], [0.12, 1.74, 2.21], [7.93, 3.77, 7.64], [6.09, 10.29, 2.93], [3.63, 7.82, 9.25], [2.84, 0.47, 8.46], [7.05, 0.8, 5.17], [8.36, 6.62, 7.09], [10.64, 3.56, 4.67], [0.45, 10.7, 7.0], [3.87, 6.3, 4.53], [5.37, 0.44, 0.6], [3.21, 4.78, 10.02], [6.67, 5.74, 1.34], [4.84, 3.28, 0.94], [10.34, 2.01, 7.32]], "Ti": [[10.84, 8.18, 4.12], [8.54, 4.44, 10.55], [2.48, 10.09, 11.1], [4.28, 7.88, 1.95], [6.82, 8.51, 9.22], [3.23, 1.01, 2.27], [0.21, 4.61, 8.91], [8.7, 5.82, 4.0], [8.16, 10.21, 0.32]], "Zr": [[8.91, 10.93, 3.4], [5.37, 3.5, 5.26]]}}, "density": {"method": "The volume that VASP's r²SCAN+rVV10 gave after the learned potential's quench.", "known_error": "It was 4% from the measured density (root mean square) in 45 oxide glasses and dense films.", "g_per_cm3": 2.62}, "thermal_conductivity": {"method": "Calculated by the harmonic theory of Allen and Feldman, in r²SCAN+rVV10 without spin, by our plane-wave PAW DFT code. That relaxed the cell's atoms again at its volume, to 0.003 eV/Å, and found its force constants by perturbation theory, at 500 eV and Γ. They were interpolated to 4×4×4 wavevectors, with the long-ranged forces of the Born charges. A mode's diffusivity sums its couplings to the others by the heat flux, and we gave that sum's delta function a Gaussian's standard deviation of 1.4 meV, which is four spacings of the lower half of the modes. The modes have Bose–Einstein statistics, and the structure is frozen at every temperature. Anharmonicity, the long free paths of sound waves, any electrons' heat and a film's interfaces are left out.", "known_error": "It usually reads low, and it failed its check on films. For about 55 bulk oxide glasses at room temperature, it gave a median 0.8 of the measured value, and 0.65 to 1.1 for eight in ten. About a quarter of those were measured as diffusivities, which we multiplied by our own heat capacities. For 19 oxide and nitride films the median was 0.8 too, but that range was 0.5 to 1.6, and it predicted the changes between one laboratory's films no better than assuming none. In–Zn and In–Ga–Zn oxides read 0.45 to 0.75, and no oxide of Hf or Zr could be checked. Other temperatures are nearly unchecked, and the cold values can be much lower still, as Si₃N₄'s was at 100 K.", "at_300_k_w_per_m_k": 0.798, "along_x_y_and_z_at_300_k_w_per_m_k": [0.702, 0.902, 0.789], "by_temperature_w_per_m_k": {"100 K": 0.436, "150 K": 0.578, "200 K": 0.674, "250 K": 0.744, "300 K": 0.798, "400 K": 0.874, "500 K": 0.923, "600 K": 0.955}}, "dielectric_response": {"method": "Perturbation theory in r²SCAN+rVV10 by our DFT code, on a shifted 2×2×2 mesh, with the ions' part from the harmonic modes at Γ. One soft mode can dominate that part in a cell.", "known_error": "These weren't themselves checked against measurements. In 356 oxide cells both constants were a median 2% above those of a method in VASP, whose static constant erred by about 25% against measured oxides. That one was 1.6 to 1.8 times too high for five of nine films with much La or Zr, and only 0.4 to 0.6 of the four highest measured constants, those of Nb₂O₅, SrTa₂O₆, LaLuO₃ and a bismuth borate.", "electronic_dielectric_constant": 2.73, "static_dielectric_constant": 6.03, "mean_born_charges_e": {"Al": 2.9, "O": -1.86, "Si": 3.5, "Ti": 4.03, "Zr": 4.46}}, "run_times": ["r²SCAN+rVV10 relaxation, perturbation theory with a field and Allen–Feldman sums in our DFT code (101 atoms): 501 s on 16 vCPUs (AMD EPYC)."]}